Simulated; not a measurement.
{"fragment": "OH", "formula": "HO", "face": "Ni₂Al₃(10-11)", "about": "Part of a network of reactions for the thermal atomic layer deposition of Ni2Al3 on itself. The slab was cut from the crystal at rev-vdW-DF2's lattice (a = 4.023, c = 4.895 Å), and is 8.5 Å thick, with its lowest 56% of atoms held and Al outermost. In rev-vdW-DF2 it had the lowest surface energy of 27 endings of 9 low-index faces that aren't polar, each in its smallest cell, at chemical potentials midway between those of the film's equilibria with its two neighbouring solids. In rev-vdW-DF2's tests of this slab with Cl, CO and an adatom, a finer k-mesh than the energies' moved an energy of adsorption by up to 0.01 eV (0.9%), a wider cell (where the site was the same) by 0.01 eV (0.9%), and more held layers by 0.04 eV (2.9%), where the percentages are of those energies' mean size.", "method": "Plane-wave PAW DFT. rev-vdW-DF2 made the structures and vibrations, from starts that learned potentials proposed, and r²SCAN+rVV10, optB88-vdW and RPBE are single points on those structures. optB88-vdW is close kin to rev-vdW-DF2, so their agreement shows little, and RPBE has no dispersion, so it binds large fragments too weakly. A star marks what is adsorbed. Each fragment is alone in its cell on a clean face, where a film that grows is crowded and rough. Energies are electronic, with no zero-point energy unless they say so. The slab is Al60Ni30, with its lowest 50 atoms held, in a cell of 1.21 nm² by 25 Å, with a dipole correction. Its k-mesh is 2×2 shifted for structures and 3×3 for energies, which are extrapolated from a Gaussian smearing of 0.2 eV. Each energy had a search for lower electronic states. rev-vdW-DF2's also tested for a magnet, and the other methods have spin only where it found one. Free molecules and solids were relaxed in rev-vdW-DF2 too, in cells and meshes of their own, and each method has one cutoff for them and the slab. Atoms count as bonded within 1.22 times the sum of their covalent radii plus 0.1 Å, and hollows of different stacking aren't told apart. Wavenumbers are with the slab held still, so by the reduced mass the stretch of a bond to one of its atoms is too low, by up to about half where that atom is much the lighter.", "search": "The learned potential PET-MAD relaxed 32 starts, which were made by docking it at random sites. It then tried 16 changes to the lowest. Another learned potential relaxed 48 more starts. DFT relaxed 3 of the proposed structures.", "known_errors": ["Against 9 binding energies of H, O and small molecules on Ru, Rh and Ir, derived from measurements, the mean absolute error was 0.33 eV (29% of the mean size) in rev-vdW-DF2, 0.49 (43%) in r²SCAN+rVV10, 0.33 (29%) in optB88-vdW and 0.29 (25%) in RPBE. In rev-vdW-DF2, all of them were too strong. RPBE's error is mostly that of NH₃ and two alkanes, which it binds too weakly or not at all. In rev-vdW-DF2, 7 differences between them of over 0.2 eV (0.61 on average) were 25% off, and 100% had the right sign. So rev-vdW-DF2 missed our pass mark (0.2 eV and 25%, with differences under 50% off and 85% right in sign). Trends between faces are barely tested. No measured case had a halogen, a precursor or a large ligand, or was on Mo or a compound.", "A random 75 early fragments were searched again, about three times as hard and from another seed. In rev-vdW-DF2 that found a state over 0.1 eV lower (3% of a mean formation energy) in 6 of them, by at most 0.8 eV. The larger ones among them had had about 50 to 65 starts on PET-MAD, where later ones have 112."], "formation_energy_eV": {"reaction": "H2O(g) → OH* + 0.5 H2(g)", "rev-vdW-DF2": -1.84, "r²SCAN+rVV10": -1.95, "optB88-vdW": -1.93, "RPBE": -1.53, "range": "0.42 eV, 23% of their mean size (0.11 eV without RPBE)", "signs": "agree"}, "in_rev-vdW-DF2": {"bonded": "O to 2 Al", "bonds_to_the_slab_Å": {"O1–Al(s)": [1.94, 1.95]}, "own_bonds_Å": {"O1–H2": 0.98}, "bader_charge_e": -0.94, "bader_charges_e": {"O1": -1.48, "H2": 0.55}, "work_function_eV": {"clean": 3.87, "with_it": 3.73}, "largest_move_of_a_slab_atom_Å": 0.37, "wavenumbers_cm-1": "179 265 403 477 819 3603", "poses_and_their_eV_above_it_on_the_structures_mesh": [["O to 2 Al", 0.0], ["O to 2 Al", 0.24], ["O to 1 Al", 0.31]], "structure_Å": "O1 0.00 0.00 1.55; H2 0.69 0.19 2.21; Al(s) 0.32 -1.32 0.17; Al(s) -0.26 1.35 0.17"}, "run_times": ["a search for a fragment's poses with the learned potential PET-MAD (92 atoms): 137 s on 16 vCPUs (Intel Xeon).", "relaxations with a learned potential, and not DFT (92 atoms): 3 s on one shared H100.", "rev-vdW-DF2 relaxation of a slab, 4 runs (90 to 92 atoms): 31 to 131 s each on 16 vCPUs (AMD EPYC, Intel Xeon).", "rev-vdW-DF2 single point on a slab, with a search for lower electronic states, 3 runs (90 to 92 atoms): 43 to 715 s each on 16 vCPUs (Intel Xeon).", "r²SCAN+rVV10 single point on a slab, with a search for lower electronic states, 2 runs (90 to 92 atoms): 135 to 208 s each on 16 vCPUs (AMD EPYC, Intel Xeon).", "optB88-vdW single point on a slab, with a search for lower electronic states, 2 runs (90 to 92 atoms): 32 to 96 s each on 16 vCPUs (AMD EPYC, Intel Xeon).", "RPBE single point on a slab, with a search for lower electronic states, 2 runs (90 to 92 atoms): 39 to 42 s each on 16 vCPUs (AMD EPYC).", "rev-vdW-DF2 force constants of an adsorbate by finite differences in the DFT code (92 atoms): 720 s on 16 vCPUs (Intel Xeon)."]}